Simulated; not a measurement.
{"formula": "PdPt2F9", "space_group": "C2", "property": "magnetic ordering temperature, exchange couplings and magnons", "method": {"name": "r²SCAN fit to collinear orders' energies, with a classical Monte Carlo", "program": "The DFT code and UppASD 6.0.2", "known_error": "On insulators in our tests, it came within a quarter of the measured ordering temperature for 8 of 17, and was mostly too high."}, "notes": ["These values belong to the calculated collinear order, which may well not be the real one, and another order would have others.", "The couplings are from the energies of collinear orders, with the relaxed crystal held. 16 runs were made, in cells of up to 48 atoms. The k-meshes have 30 to 60 points.", "The model leaves out anisotropy, which can hold a collinear order against a small gain.", "The Curie–Weiss temperature is much rougher than an ordering temperature, and can have the wrong sign where couplings compete.", "A coupling's neighbours are the number of such pairs that an atom of its first site has, on average.", "With the same couplings, quantum spins S would have mean-field and Curie–Weiss temperatures (S + 1)/S times as large as these classical ones.", "The values leave out spin–orbit coupling.", "The remaining notes are on the crystal's structure and ground state.", "r²SCAN can choose the wrong magnetic order, or give one to a crystal that really has none."], "caution": "Some of these results are doubtful; see the notes after them.", "values": {"neel_temperature_K": null, "mean_field_temperature_K": null, "curie_weiss_temperature_K": 17, "model_keeps_the_order": false, "magnon_bandwidth_meV": null, "mean_spins_with_what_they_induce_μB": {"Pd": 1.0}, "chief_couplings": [{"pair": "Pd–Pd", "distance_Å": 4.94, "neighbours": 2, "spins": "parallel", "J_meV": 0.33}, {"pair": "Pd–Pd", "distance_Å": 5.08, "neighbours": 4, "spins": "opposed", "J_meV": 0.68}, {"pair": "Pd–Pd", "distance_Å": 7.53, "neighbours": 2, "spins": "opposed", "J_meV": 0.11}, {"pair": "Pd–Pd", "distance_Å": 8.89, "neighbours": 4, "spins": "parallel", "J_meV": 0.05}, {"pair": "Pd–Pd", "distance_Å": 9.0, "neighbours": 4, "spins": "opposed", "J_meV": 0.03}, {"pair": "Pd–Pd", "distance_Å": 9.27, "neighbours": 4, "spins": "parallel", "J_meV": 0.13}]}, "structure": {"cell": {"a": 8.876, "b": 4.937, "c": 7.529, "beta": 92.91}, "sites": [["Pd", "2a", 0, 0, 0], ["Pt", "4c", 0.1709, 0.465, 0.6525], ["F", "2b", 0, 0.2999, 0.5], ["F", "4c", 0.0334, 0.6393, 0.8066], ["F", "4c", 0.1651, 0.1158, 0.2007], ["F", "4c", 0.1688, 0.7977, 0.4986], ["F", "4c", 0.1701, 0.1524, 0.8052]], "relaxed_in": "r²SCAN", "starting_structure": "a calculated one, made by putting other elements into a structure from the Materials Project or the Crystallography Open Database and relaxing it with the learned potential PET-OMat"}, "ground_state": {"method": "r²SCAN", "program": "dft", "energy_above_hull_meV_per_atom": 79, "magnetic_order": "antiferromagnetic", "kind_of_order_is_decided_in_this_method": false}, "notes_on_the_results": {"notes": ["They are fitted to E = −Σ J e·e over pairs of unit vectors, so a positive J favours parallel spins. There are 7 couplings, out to 9.3 Å, which take in those of longer bonds. Of the couplings, 1 is too small to tell from none, and taken as none. The fit has no separate term for one bond within that reach. The fit misses the energies by 0.01 meV per spin, where those energies span 3.5 meV per spin. One of the orders lies 3.1 meV per spin below the calculated order.", "All of one atom's couplings add up to: Pd −1.64 meV. In such a sum each counts as positive where it favours this order. In the model, parallel spins lie 3.1 meV per spin below this order, with the structure held.", "Cooled in UppASD, the model ends in another collinear order, 3.1 meV per spin below this order. In that state the Pd–Pd pairs at 5.08 Å that are opposed in this order have a mean cosine of +1.00, and the Pd–Pd pairs at 7.53 Å that are opposed in this order have a mean cosine of +1.00.", "In a classical Monte Carlo (UppASD) the cooled state orders at 13 K, against 17 K in mean field. Since that state isn't the collinear order that was calculated, neither of its temperatures is given as a value.", "The remaining notes are on the crystal's structure and ground state.", "The crystal's relaxation began in space group P321 with 12 atoms in the primitive cell, and didn't keep that symmetry.", "The magnetic order is undecided, since the states that were compared may fill their orbitals differently.", "Against the structure on which the magnetic orders were first compared, the lowest one's relaxation strains the crystal by up to 4.7% and shifts atoms by up to 0.24 Å.", "Without a U, the gap in r²SCAN of a compound with moments on an open d shell can be several times too narrow."]}, "run_times": {"this_property": ["r²SCAN single point, 16 runs (spin-polarised): from 23 s (24 atoms, 60 k-points) to 2.5 min (48 atoms, 48 k-points) on 16 vCPUs (AMD EPYC), summing to 15 min.", "UppASD, classical Heisenberg Monte Carlo temperature scan with the model's ground state (2 spins and 20 couplings per cell, supercells of some thousands of spins): 41 s on 16 vCPUs (AMD EPYC).", "Together these used 4.3 vCPU-hours."]}}